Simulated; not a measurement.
{"formula": "RbTl2VCl5", "space_group": "Immm", "property": "effective masses", "method": {"name": "r²SCAN+U+rVV10 without spin–orbit coupling or phonons, as the bare bands' conductivity masses, averaged over each edge's carriers at 300 K", "program": "The DFT code and BoltzTraP2 26.3.1"}, "notes": ["A carrier's mass is the harmonic mean over directions.", "The distance to the next band is the least at one k-point, among the states within 0.1 eV of the edge.", "Spin–orbit coupling on its heavy atoms can change the masses markedly.", "The moments are held in their order, which a real crystal may have lost at 300 K. Another order, even of nearly the same energy, can halve or double a heavy mass.", "Values are capped at 50 mₑ. A heavier mass is only rough, and the interpolation's noise can make it far too light.", "These masses can depend strongly on the U, and with the same U two codes differed by a quarter in one of our tests. Real carriers in such a crystal may hop as small polarons, which are left out.", "The remaining notes are on the crystal's structure and ground state.", "In our tests on five chlorides and bromides, the gap in r²SCAN with a U was up to 1.5 eV too narrow.", "With spin–orbit coupling a gap in r²SCAN+U+rVV10 is usually too narrow, so it needn't be nearer the real one than the gap without.", "r²SCAN+U+rVV10 can choose the wrong magnetic order, or give one to a crystal that really has none."], "caution": "Some of these results are doubtful; see the notes after them.", "structure": {"cell": {"a": 4.845, "b": 7.178, "c": 15.029}, "sites": [["Rb", "2a", 0, 0, 0], ["Tl", "4j", 0.5, 0, 0.2936], ["V", "2c", 0.5, 0.5, 0], ["Cl", "2d", 0.5, 0, 0.5], ["Cl", "8l", 0, 0.2446, 0.3811]], "relaxed_in": "r²SCAN+U+rVV10 (U = 1 eV on V)", "starting_structure": "a calculated one from the Alexandria database"}, "values": {"electron_mass_mₑ": 1.9, "electron_masses_by_direction_mₑ": {"along a": 1.4, "along b": 2.3, "along c": 2.3}, "electron_density_of_states_mass_mₑ": 4.3, "effective_density_of_conduction_states_at_300_K_per_cm3": 2.2e+20, "distance_to_the_next_conduction_band_of_its_spin_eV": 0.03, "hole_mass_mₑ": 14, "hole_masses_by_direction_mₑ": {"along b": 4.8, "along c": "over 50", "along a": "over 50"}, "hole_density_of_states_mass_mₑ": 13, "effective_density_of_valence_states_at_300_K_per_cm3": 1.2e+21, "distance_to_the_next_valence_band_of_its_spin_eV": 0.0}, "ground_state": {"method": "r²SCAN+U+rVV10", "program": "dft", "energy_above_hull_meV_per_atom": 41, "magnetic_order": "antiferromagnetic"}, "notes_on_the_results": {"notes": ["Holes: 4.79 mₑ along b, 200 along c and 340 along a, with a harmonic mean of 13.8. Their density-of-states mass, with all bands and valleys, is 13.2 mₑ. At the edge's own wavevector, the next band of its spin lies 0.09 eV lower. Among the states within 0.1 eV of the edge, that vertical distance falls to zero.", "The magnetic cell is twice as large as the crystal's primitive cell. That folds the bands, so the next band can be the same one, brought from another wavevector."], "on_the_method": {"known_error": "We have no test on magnets or on bands as narrow as its holes', whose masses depend strongly on the functional and the U, and whose real carriers often hop as small polarons."}}, "run_times": {"this_property": ["r²SCAN+U+rVV10 single point with band energies, 6 runs (18 atoms, 72 k-points, spin-polarised): from 23 s (bands at 1 k-point) to 2.5 min (bands at 268 k-points) on 16 vCPUs (Intel Xeon), summing to 9.2 min.", "BoltzTraP2, band interpolation and Boltzmann transport (18 atoms, 16 bands, 528 irreducible k-points): 8 s on 4 vCPUs (AMD EPYC).", "Together these used 2.5 vCPU-hours."]}}